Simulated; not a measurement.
{"material": "amorphous Si₁₃Se₈₇", "nominal_atomic_percent": {"Se": 87.0, "Si": 13.0}, "how_its_cells_were_made": "A learned potential (a NEP) cooled 6 melts of about 100 atoms (starting temperature 1200 K) at 0.7 K/ps, under 0.3 GPa, and another, PET-MAD, annealed them. VASP, in r²SCAN+rVV10 without spin, then relaxed each glass's atoms and volume at 0 K. The melts were cooled under a load, which was chosen to bring six trial glasses near their measured densities. So fast a quench leaves more disorder than a real glass has, and the composition may really crystallise or unmix.", "cells": 6, "density": {"method": "The volume that VASP's r²SCAN+rVV10 gave after the learned potential's quench.", "known_error": "It was about 4% under the measured density in 32 chalcogenide glasses and films.", "g_per_cm3": 3.9}, "thermal_conductivity": {"method": "Calculated by the harmonic theory of Allen and Feldman, in r²SCAN+rVV10 without spin, by our plane-wave PAW DFT code. That relaxed each cell's atoms again at its volume, to 0.003 eV/Å, and found its force constants by perturbation theory, at 300 eV and Γ. They were interpolated to 4×4×4 wavevectors, with the long-ranged forces of the Born charges. A mode's diffusivity sums its couplings to the others by the heat flux, and we gave that sum's delta function a Gaussian's standard deviation of 0.38 to 0.39 meV, which is four spacings of the lower half of the modes. The modes have Bose–Einstein statistics, and the structure is frozen at every temperature. Anharmonicity, the long free paths of sound waves, any electrons' heat and a film's interfaces are left out.", "known_error": "It usually reads low, and it failed its check on changes. For about 35 chalcogenide glasses and films at room temperature, it gave a median of about 0.75 of the measured value, and 0.6 to 1.15 for eight in ten. Most bulk selenides read about 0.7, as did Ge₂Sb₂Te₅, the best-measured film, while one laboratory's films and two Te-rich glasses mostly read high. It followed the changes among bulk Ge–Ga–Se glasses, but among like tellurides it did worse than assuming none. Other temperatures are unchecked, and many such glasses soften or crystallise below 600 K.", "numerical_tests": "In tests on about ten chalcogenide cells, another k-point moved the value at 300 K by up to 4%, and the recommended 500 eV by about 1% at most. Leaving out the Born charges' forces lowered it by 2 to 6%. VASP's force constants, with our own sum, gave 7% more in one cell. Twice the atoms moved GeSe₂'s by −1 ± 3%.", "cautions": ["Some of these results are doubtful; see the notes after them."], "at_300_k_w_per_m_k": 0.125, "its_standard_error_over_the_cells": 0.001, "by_cell_at_300_k_w_per_m_k": {"1": 0.123, "2": 0.126, "3": 0.122, "4": 0.13, "5": 0.127, "6": 0.125}, "thermal_diffusivity_at_300_k_mm2_per_s": 0.1, "by_temperature_w_per_m_k": {"100 K": 0.114, "150 K": 0.12, "200 K": 0.123, "250 K": 0.124, "300 K": 0.125, "400 K": 0.126, "500 K": 0.127, "600 K": 0.127}, "notes_on_the_results": {"cautions": ["In cell 6, some interpolated modes away from Γ are imaginary, and are left out."]}}, "minimum_thermal_conductivity": {"method": "Cahill and Pohl's formula, for comparison, with the speeds of sound from Voigt's averages of VASP's r²SCAN+rVV10 elastic constants. For those a learned potential proposed how the ions follow a strain.", "known_error": "It reads high. For about 35 chalcogenides, the value at 300 K was a median 1.3 times the measured one, and 1.1 to 2.1 for eight in ten. Such cells' Young's moduli average about 14% under the measured ones, so the speeds are probably a little low.", "longitudinal_and_transverse_speeds_km_per_s": [2.03, 1.08], "at_300_k_w_per_m_k": 0.23, "at_high_temperature_w_per_m_k": 0.24}, "thermodynamics": {"method": "Our harmonic sums over the same r²SCAN+rVV10 modes of our DFT code, at constant volume.", "known_error": "They weren't checked against measurements. They leave out anharmonicity, expansion, the glass transition and the configurational entropy.", "heat_capacity_j_per_g_k": {"100 K": 0.228, "150 K": 0.272, "200 K": 0.296, "250 K": 0.311, "300 K": 0.32, "400 K": 0.33, "500 K": 0.335, "600 K": 0.338}, "vibrational_entropy_at_300_k_j_per_k_and_mole_of_atoms": 41.1, "zero_point_energy_mev_per_atom": 30.2}, "vibrations": {"method": "Our sums over the same harmonic r²SCAN+rVV10 modes and Allen–Feldman diffusivities of our DFT code, with the cells pooled. A participation ratio is 1 where all atoms share a mode's energy equally.", "known_error": "They weren't checked against measurements. In four cells of various glasses, VASP's wavenumbers agreed within about 5 cm⁻¹ (root mean square). So small a cell describes the lowest band poorly, and overstates a localised mode's participation ratio.", "columns": ["per cent of the modes", "their mean diffusivity in mm²/s", "per cent of the conductivity at 300 K", "their mean participation ratio at Γ", "per cent of the infrared intensity at Γ, by the Born charges of every cell"], "by_wavenumber_per_cm": {"0 to 50": [19.9, 0.251, 53.5, 0.43, 0.6], "50 to 100": [22.8, 0.127, 30.7, 0.39, 2.2], "100 to 150": [17.2, 0.054, 9.8, 0.28, 2.7], "150 to 200": [3.0, 0.014, 0.4, 0.1, 1.0], "200 to 250": [13.2, 0.014, 1.8, 0.11, 6.5], "250 to 300": [10.9, 0.008, 0.8, 0.08, 3.2], "300 to 350": [1.2, 0.002, 0.0, 0.03, 1.0], "350 to 400": [3.2, 0.045, 1.2, 0.06, 42.6], "400 to 450": [4.5, 0.04, 1.4, 0.06, 28.0], "450 to 500": [4.0, 0.016, 0.5, 0.06, 12.0], "500 to 550": [0.2, 0.0, 0.0, 0.03, 0.1]}}, "dielectric_response": {"method": "Perturbation theory in r²SCAN+rVV10 by our DFT code, on one shifted k-point, with the ions' part from the harmonic modes at Γ. One soft mode can dominate that part in a cell, so these are medians over every cell.", "known_error": "These weren't checked against measurements, and defect levels in a quenched cell's gap can inflate them. In 99 chalcogenide cells the electronic constant was a median 6% above that of a method in VASP, and the static one 9%. In cell 3, the program warned that the k-points may be too few for this response.", "electronic_dielectric_constant": 6.18, "static_dielectric_constant": 7.49, "mean_born_charges_e": {"Se": -0.34, "Si": 2.27}}, "run_times": ["r²SCAN+rVV10 relaxation, perturbation theory with a field and Allen–Feldman sums in our DFT code, 6 runs (100 atoms): 1,066 to 1,361 s each on 16 vCPUs (AMD EPYC, Intel Xeon)."]}